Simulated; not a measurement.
{"formula": "YScV2O8", "space_group": "I-4m2", "property": "Raman spectrum", "method": {"name": "harmonic modes at Γ, from force constants, Born charges and Raman tensors by perturbation theory in r²SCAN, with Placzek's formula for a powder's areas at 532 nm and 300 K, off resonance", "program": "The DFT code, with our own scripts for the modes, their symmetries and their areas", "known_error": "In our tests on 40 insulators, half of 110 measured Raman lines were met within 1.4%, and nine in ten within 7%; the line of largest area was the one that is measured strongest in 8 of 10 crystals (whose spectra we took from memory), and no efficiency was set against a measured one."}, "notes": ["Strongest means of largest area. Widths aren't calculated, and a narrow line may stand taller.", "Only a few kinds of bond are examined in naming a mode's motion, so it may also stretch others.", "Stability away from Γ wasn't calculated.", "The remaining notes are on the crystal's structure and ground state.", "In our tests on thirteen oxides of pentavalent V, the gap in r²SCAN was from 13% narrower than the measured one to 30% wider, and more often wider."], "caution": "Some of these results are doubtful; see the notes after them.", "structure": {"cell": {"a": 6.968, "c": 6.186}, "sites": [["Y", "2a", 0, 0, 0], ["Sc", "2c", 0, 0.5, 0.25], ["V", "2b", 0, 0, 0.5], ["V", "2d", 0, 0.5, 0.75], ["O", "8i", 0.1923, 0, 0.6717], ["O", "8i", 0.3169, 0, 0.0685]], "relaxed_in": "r²SCAN", "starting_structure": "a calculated one, made by putting other elements into a structure from the Materials Project or the Crystallography Open Database and relaxing it with the learned potential PET-OMat"}, "values": {"lines_allowed_by_symmetry": 22, "strongest_line_cm-1": 368, "strongest_line_percent_of_area": 24, "strongest_line_efficiency_1e-9_per_cm_per_sr": 350, "total_efficiency_1e-9_per_cm_per_sr": 1500, "lines": [{"frequency_cm-1": 122, "symmetry": "E", "area_percent_of_strongest": 30, "kinetic_energy_and_motion": "O 54%, Y 23%"}, {"frequency_cm-1": 154, "symmetry": "E", "area_percent_of_strongest": 2, "kinetic_energy_and_motion": "O 62%, V 29%; shifts VO₄ groups"}, {"frequency_cm-1": 163, "symmetry": "B2", "area_percent_of_strongest": 26, "kinetic_energy_and_motion": "Sc 75%, Y 18%; stretches Sc–O"}, {"frequency_cm-1": 196, "symmetry": "B2", "area_percent_of_strongest": 1, "kinetic_energy_and_motion": "O 43%, Y 37%; stretches Sc–O"}, {"frequency_cm-1": 211, "symmetry": "E", "area_percent_of_strongest": 6, "kinetic_energy_and_motion": "Sc 53%, O 27%, V 18%"}, {"frequency_cm-1": 242, "symmetry": "E", "area_percent_of_strongest": 4, "kinetic_energy_and_motion": "O 79%; stretches Y–O and Sc–O"}, {"frequency_cm-1": 264, "symmetry": "B1", "area_percent_of_strongest": 27, "kinetic_energy_and_motion": "O 100%; bends VO₄ groups"}, {"frequency_cm-1": 272, "symmetry": "E", "area_percent_of_strongest": 19, "kinetic_energy_and_motion": "O 44%, Y 34%, V 19%"}, {"frequency_cm-1": 285, "symmetry": "B2", "area_percent_of_strongest": 1, "kinetic_energy_and_motion": "O 46%, V 37%, Y 17%; shifts VO₄ groups"}, {"frequency_cm-1": 319, "symmetry": "E", "area_percent_of_strongest": "<1", "kinetic_energy_and_motion": "O 76%, V 19%"}, {"frequency_cm-1": 359, "symmetry": "B1", "area_percent_of_strongest": "<1", "kinetic_energy_and_motion": "O 100%; bends VO₄ groups"}, {"frequency_cm-1": 368, "symmetry": "A1", "area_percent_of_strongest": 100, "kinetic_energy_and_motion": "O 100%; bends VO₄ groups"}, {"frequency_cm-1": 400, "symmetry": "E", "area_percent_of_strongest": "<1", "kinetic_energy_and_motion": "O 86%; bends VO₄ groups"}, {"frequency_cm-1": 439, "symmetry": "B2", "area_percent_of_strongest": 10, "kinetic_energy_and_motion": "O 69%, V 26%; bends VO₄ groups"}, {"frequency_cm-1": 453, "symmetry": "A1", "area_percent_of_strongest": "<1", "kinetic_energy_and_motion": "O 100%; bends VO₄ groups"}, {"frequency_cm-1": 502, "symmetry": "B2", "area_percent_of_strongest": 11, "kinetic_energy_and_motion": "O 73%, V 23%; bends VO₄ groups"}, {"frequency_cm-1": 784, "symmetry": "E", "area_percent_of_strongest": 11, "kinetic_energy_and_motion": "O 67%, V 33%; stretches V–O antisymmetrically"}, {"frequency_cm-1": 795, "symmetry": "B2", "area_percent_of_strongest": 18, "kinetic_energy_and_motion": "O 61%, V 39%; stretches V–O antisymmetrically"}, {"frequency_cm-1": 855, "symmetry": "B2", "area_percent_of_strongest": 10, "kinetic_energy_and_motion": "O 68%, V 31%; stretches V–O antisymmetrically"}, {"frequency_cm-1": 860, "symmetry": "E", "area_percent_of_strongest": 27, "kinetic_energy_and_motion": "O 71%, V 28%; stretches V–O antisymmetrically"}, {"frequency_cm-1": 886, "symmetry": "A1", "area_percent_of_strongest": 35, "kinetic_energy_and_motion": "O 100%; stretches V–O symmetrically"}, {"frequency_cm-1": 941, "symmetry": "A1", "area_percent_of_strongest": 75, "kinetic_energy_and_motion": "O 100%; stretches V–O symmetrically"}], "optical_modes_by_where_symmetry_allows_them": {"Raman": "4A1 + 2B1", "Raman and infrared": "7B2 + 9E", "neither Raman nor infrared": "2A2"}, "mean_electronic_permittivity": 4.31}, "ground_state": {"method": "r²SCAN", "program": "dft", "energy_above_hull_meV_per_atom": 17, "magnetic_order": "none"}, "notes_on_the_results": {"notes": ["The line at 941 cm⁻¹ is 75% as strong as the strongest, so the calculation's error could make them change places.", "In the vibration at 368 cm⁻¹, with the largest move of an atom taken as 0.1 Å, the first-order changes of length include −0.04 to +0.10 Å for Sc–O (2.20 to 2.35 Å long, and changing most at 2.35) and −0.04 to +0.09 Å for Y–O (2.25 to 2.43 Å long, and changing most at 2.43).", "For the three strongest lines, the sites with at least 15% of the kinetic energy are: O2 (57%) and O1 (43%) in the A1 line at 368 cm⁻¹; O2 (96%) in the A1 line at 941 cm⁻¹; O1 (96%) in the A1 line at 886 cm⁻¹. An element's sites are numbered in the structure's order.", "Polar modes are given at their transverse frequencies, with only the Raman area that is scattered within about 15 cm⁻¹ of those. Their longitudinal and oblique waves scatter at other frequencies, up to 976 cm⁻¹, and are left out of the lines, the total and the shares."]}, "run_times": {"this_property": ["r²SCAN DFPT Γ-point phonons, permittivity and Born charges with their ground state (12 atoms, 4×4×4 k-mesh, further k-points of its own for the field's response): 19 s on 16 vCPUs (AMD EPYC).", "r²SCAN DFPT Raman tensors and χ⁽²⁾ with their ground state (12 atoms, 3×3×3 k-mesh, 4×4×4 k-mesh for the density and further k-points of its own for the field's response): 22 s on 16 vCPUs (Intel Xeon).", "Together these used 11 vCPU-minutes."]}}